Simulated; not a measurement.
{"formula": "Ba3Sb2S7", "space_group": "C2/c", "property": "point defect", "of": {"defect": "Cl on S's site", "site": ["S", "8f", 0.2458, 0.1013, 0.6349]}, "method": {"name": "DD-RSH-CAM supercell at one k-point, with the atoms held where r²SCAN+rVV10 left them after a search in PBEsol, and corrected for its size", "program": "VASP 6.6.1, with our DFT code for the band gap and the permittivities, and pydefect 0.10.1 for the correction", "known_error": "Seventeen donors' levels were 0.19 eV from measured ones on average, but the six deeper than 0.1 eV were 0.4 off and the worst 1.7."}, "notes": ["Only the nearest neighbours are listed, so longer bonds may be left out.", "The remaining notes are on the crystal's structure and ground state.", "The gap in r²SCAN+rVV10 is typically 20 to 30% too narrow, by our tests."], "caution": "Some of these results are doubtful; see the notes after them.", "structure": {"cell": {"a": 18.337, "b": 12.249, "c": 13.159, "beta": 110.14}, "sites": [["Ba", "8f", 0.0982, 0.0038, 0.1727], ["Ba", "8f", 0.1061, 0.4988, 0.1766], ["Ba", "8f", 0.131, 0.2551, 0.4428], ["Sb", "8f", 0.0836, 0.2769, 0.9079], ["Sb", "8f", 0.2304, 0.0283, 0.9897], ["S", "8f", 0.0523, 0.251, 0.6278], ["S", "8f", 0.0542, 0.2539, 0.1804], ["S", "8f", 0.0791, 0.4796, 0.9122], ["S", "8f", 0.0856, 0.0083, 0.9153], ["S", "8f", 0.1418, 0.2517, 0.1137], ["S", "8f", 0.2458, 0.1013, 0.6349], ["S", "8f", 0.2476, 0.1033, 0.362]], "relaxed_in": "r²SCAN+rVV10", "starting_structure": "a calculated one from the Materials Project"}, "values": {"host_band_gap_eV": 3.29, "stable_charges": null, "transition_levels": [{"charges": "+1/-1", "above_valence_band_eV": 1.61, "below_conduction_band_eV": 1.68}, {"charges": "-1/-3", "above_valence_band_eV": null, "below_conduction_band_eV": null}]}, "ground_state": {"method": "r²SCAN+rVV10", "program": "our DFT code", "energy_above_hull_meV_per_atom": 0, "magnetic_order": "none"}, "notes_on_the_results": {"notes": ["Charges from +1 to −3 were calculated, in a supercell of 48 atoms whose images lie 11.0 Å apart. There, at one mean-value k-point, away from Γ, VASP relaxed 20 defect structures with PBEsol, and then, with r²SCAN+rVV10, the best at each charge that the defect held. A relaxation stops, often at its first step in the second functional, once it is predicted to gain under 4 meV more in the first or 8 meV in the second, and that gain is counted. One that runs out of steps may have up to 50 meV left. The size correction (after Kumagai and Oba) uses a static permittivity of 10.5 to 12.3 by axis. Of three sites it is on the one that is lowest at a charge of +1, by 0.23 and 1.18 eV in PBEsol. Its other charges were started only there, and on another site its levels may differ. Of the seven sites that S has, only three were calculated.", "VASP then ran DD-RSH-CAM on six of the defect's structures and on the perfect cell, with the atoms held. Those are the states that were stable in r²SCAN or might become so, and the hybrid hasn't tested any other charge. The valence-band top is the perfect cell's highest level, moved by r²SCAN's step from its k-point to the true top, and the gap of 3.3 eV is DD-RSH-CAM's by our DFT code. These values leave out spin–orbit coupling, which hardly changes the ground state's gap. DD-RSH-CAM's share of exact exchange falls from 100% at short range to 19% at long range, which is the inverse of the crystal's electronic permittivity, and is half way between at 0.4 Å.", "The study in r²SCAN has these doubts. At a charge of −3, but for the move of the conduction-band bottom to HSE06's, electrons are bound hardly more deeply than in the perfect crystal, if at all, and may lie on the host. So that charge isn't counted. Whether a charge more negative than −1 is stable isn't known, since that turns on an energy that this method can't give. The hybrid ran only on its structures, so a level beside a charge of −3 isn't settled here either.", "As the Fermi level rises through the gap, the defect's charge seems to go from +1 to −1, then −3. (+1/−1) lies 1.61 eV above the valence-band top and 1.68 eV below the conduction-band bottom. It takes more than one electron at once (negative U), and there the charge 0 lies 0.29 eV higher. (−1/−3) isn't settled, and came out 2.26 eV above the valence-band top and 1.03 eV below the conduction-band bottom. It takes more than one electron at once (negative U), and there the charge −2 lies 0.61 eV higher.", "Counting from the valence-band top, the study from r²SCAN+rVV10's energies, in HSE06's gap of 2.8 eV, has (+1/−1) at 1.11 eV; (−1/−3) at 1.77 eV. That puts (+1/−1) 1.68 eV and (−1/−3) 1.01 eV below HSE06's conduction-band bottom. Not all of that study's levels are settled.", "At a charge of +1, it has 1 Sb at 2.59 Å, where S had 1 Sb at 2.42 Å. At a charge of −1, it has 1 Sb at 3.09 Å, 4 Ba at 3.13 to 3.35 Å and 4 S at 3.48 to 3.73 Å, where S had 1 Sb at 2.42 Å, 4 Ba at 3.19 to 3.29 Å and 4 S at 3.60 to 3.78 Å, and one Sb atom has moved 0.9 Å off its site. At a charge of −3, it has 1 Sb at 3.10 Å, 4 Ba at 3.18 to 3.37 Å and 3 S at 3.53 to 3.67 Å, where S had 1 Sb at 2.42 Å, 4 Ba at 3.19 to 3.29 Å and 3 S at 3.62 to 3.78 Å, and one Sb atom has moved 0.9 Å off its site.", "At a charge of −1, DD-RSH-CAM leaves a force of 1.3 eV/Å, net of any in the perfect cell, on an atom, so that state might gain up to some tenths of an eV by relaxing."]}, "run_times": {"this_property": ["Our DFT code, r²SCAN DFPT permittivity and Born charges with their ground state (48 atoms, 16 k-points, further k-points of its own for the field's response): 1.9 min on 16 vCPUs (AMD EPYC).", "Our DFT code, RPA@r²SCAN dielectric matrix at one q-point with its ground state (48 atoms, 1 k-point, 5,788 empty bands, 100 eV screening cutoff): 29 min on 16 vCPUs (AMD EPYC).", "Our DFT code, DD-RSH-CAM single point (48 atoms, 4 k-points): 4.8 min on 32 vCPUs (AMD EPYC).", "Our DFT code, DD-RSH-CAM's screened stand-in single point with band energies (48 atoms, 4 k-points, bands at 3 k-points): 8.6 min on 32 vCPUs (AMD EPYC).", "Our DFT code, r²SCAN single point, 2 runs (48 atoms): 11 s (9 k-points) and 28 s (30 k-points) on 16 vCPUs (AMD EPYC).", "Our DFT code, r²SCAN single point with band energies, 3 runs (48 atoms, 9 k-points): from 45 s (bands at 37 k-points) to 59 s (bands at 34 k-points) on 16 vCPUs (AMD EPYC), summing to 2.5 min.", "Our DFT code, HSE06 single point with band energies (48 atoms, 4 k-points, bands at 3 k-points): 7.3 min on 32 vCPUs (AMD EPYC).", "Our DFT code, r²SCAN single point with band energies (48 atoms, 18 k-points, bands at 4 k-points): 16 s on 16 vCPUs (AMD EPYC).", "Our DFT code, r²SCAN DFPT Γ-point phonons, permittivity and Born charges with their ground state (48 atoms, 16 k-points, further k-points of its own for the field's response): 5.2 min on 16 vCPUs (AMD EPYC).", "pydefect, finite-size charge corrections, 54 runs: 2 to 4 s each on 4 vCPUs (AMD EPYC), summing to 2.3 min.", "Its runs, timed or not, include those on the perfect crystal, and the semilocal search for the defect's structures."]}}